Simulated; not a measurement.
{"formula": "FePd3Pt2", "space_group": "Cmmm", "property": "magnetic moments under pressure", "method": {"name": "r²SCAN, from cells of slightly less and more volume with the shape and atoms relaxed, at 0 K", "program": "dft", "known_error": "In our tests of r²SCAN on three strongly magnetic metals, the net moment's fall with pressure was within 12% of the measured one in two of them, but three times too small in YFe₂, and in 29 crystals whose d ln m/d ln V was 1 or more, another meta-GGA found no magnetic order in half, and typically differed by a factor of two in the rest."}, "notes": ["The values leave out spin–orbit coupling.", "The remaining notes are on the crystal's structure and ground state.", "r²SCAN can give a metal moments that are too large, or that the real one lacks, and can choose the wrong order."], "structure": {"cell": {"a": 3.889, "b": 11.56, "c": 3.912}, "sites": [["Fe", "2a", 0, 0, 0], ["Pd", "2c", 0.5, 0, 0.5], ["Pd", "4i", 0, 0.338, 0], ["Pt", "4j", 0, 0.1633, 0.5]], "relaxed_in": "r²SCAN", "starting_structure": "a guess, made by putting other elements into another crystal's structure, and relaxing or resizing it with learned potentials"}, "values": {"log_moment_slope_with_log_volume": 0.36, "hydrostatic_bulk_modulus_GPa": 214}, "ground_state": {"method": "r²SCAN", "program": "dft", "energy_above_hull_meV_per_atom": 0, "magnetic_order": "ferromagnetic"}, "notes_on_the_results": {"notes": ["With 2% less and more volume (steps of 0.02 in ln V), and the shape and atoms relaxed, in the same magnetic order, the pressure changes by +4.50 and −4.05 GPa, which is a bulk modulus of 214 GPa. Each 1% of volume changes a by 0.34%, b by 0.31% and c by 0.36%.", "The integral of the spin density's size, which is 0.93 μB per atom, changes by −0.73% when squeezed and by +0.72% when stretched, so d ln m/d ln V is 0.36. The net moment changes by −0.031 and +0.031 μB per formula unit."]}, "run_times": {"this_property": ["r²SCAN relaxation in a fixed cell, 6 runs (6 atoms, 972 k-points, spin-polarised): from 16 s (2 steps) to 27 s (3 steps) on 16 vCPUs (AMD EPYC), summing to 1.9 min."]}}